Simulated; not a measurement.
{"formula": "ZrCo4Ga", "space_group": "F-43m", "property": "optical response and colour of a metal", "method": {"name": "r²SCAN", "program": "dft", "known_error": "In our tests on 21 metals, its reflectance near 633 nm missed the measured one by 4 percentage points in the median, but by 19 to 28 in copper, TiN and AuAl₂, and in an earlier test by 38 in VN."}, "notes": ["The spectrum is that of independent particles, without local fields or spin–orbit coupling. The free electrons' damping isn't calculated, but taken as 0.1 eV. The transitions between bands are smeared by 0.1 eV, and their lifetimes, which would smooth peaks and dips, are left out.", "A reflectance is a flat surface's at normal incidence, and the colour is that of its mirror reflection in daylight. They and ε are means over polarisations. The film is free-standing and has that mean ε, and the sunlight is AM1.5G. The sphere is far smaller than the wavelength, and a value for a range is a mean over photon energy. The dip is the lowest clear local minimum from 390 to 750 nm, and its place is only rough.", "These are the figures of the magnetic order that is given, and can change much with that order. The plasma energy and colour can be far off if the moments are false.", "The lowest plasmon is taken as the first energy at which ε₁ rises through zero with an ε₂ under 2, or under 5 if that zero is sharp. The strongest peak of energy loss can lie far higher. Over 8 eV ε₁ often grazes zero, so the plasmon can be many eV wide, and another zero could have counted. Its energy hasn't been tested against measurement.", "The remaining notes are on the crystal's structure and ground state.", "r²SCAN puts the magnetic metals Cr, Fe and Co too low in energy beside many of their compounds, so one that has been made can seem unstable, most of all where that element is among its competing phases.", "r²SCAN can give a metal moments that are too large, or that the real one lacks, and can choose the wrong order."], "values": {"unscreened_plasma_energy_of_free_electrons_eV": 3.34, "lowest_plasmon_eV": 15.8, "interband_onset_eV": null, "reflectance_percent": {"450 nm": 55, "550 nm": 62, "633 nm": 62, "650 nm": 62}, "permittivity_at_633_nm": {"ε1": -0.86, "ε2": 33}, "dip_in_reflectance": {"wavelength_nm": 400, "reflectance_percent": 53}, "interband_ε2": {"0.5 eV": 45, "0.75 eV": 40, "1 eV": 43, "1.25 eV": 45, "1.5 eV": 39, "2 eV": 32, "3 eV": 16, "5 eV": 9.5}, "plasmonic_quality_−ε1/ε2_at_633_nm": 0.03, "colour_CIELAB": {"L*": 83, "a*": -1, "b*": 5, "C*": 5}, "sunlight_absorbed_by_an_opaque_piece_percent": 39, "daylight_through_a_10_nm_film_percent": 16, "absorption_of_a_small_sphere_in_water_um2_per_um3": {"400 to 700 nm": 12, "700 to 1350 nm": 3.3}, "mean_interband_ε2_from_800_to_2500_nm": 42}, "structure": {"cell": {"a": 6.809}, "sites": [["Zr", "4a", 0, 0, 0], ["Co", "16e", 0.6253, 0.6253, 0.6253], ["Ga", "4c", 0.25, 0.25, 0.25]], "relaxed_in": "r²SCAN", "starting_structure": "a calculated one from the Alexandria database"}, "ground_state": {"method": "r²SCAN", "program": "dft", "energy_above_hull_meV_per_atom": 91, "magnetic_order": "ferromagnetic"}, "notes_on_the_results": {"notes": ["The mean ε₁ first rises through zero at 0.51 eV, but with an ε₂ of 52 that is too damped to count as a plasmon. The lowest zero that is sharp, or has little loss, is the plasmon at 15.80 eV.", "The mean ε₂ of the transitions between bands is already over 1 at 0.3 eV, the lowest energy that is looked at, so no onset is given. A clear window, in which it stays under 1 just above the plasmon, is looked for only where the plasmon lies under 5 eV.", "The absorption of a small sphere of it in water has no strong, clear peak between 0.5 and 5 eV, but rises to 56 μm² per μm³ by 5 eV. The sphere's plasmon needs ε₁ near −3.5 and a small ε₂."]}, "run_times": {"this_property": ["r²SCAN single point with independent-particle optics (6 atoms, 10×10×10 k-mesh, 101 bands, k·p interpolation between the k-points, spin-polarised): 85 s on 4 vCPUs (AMD EPYC)."]}}